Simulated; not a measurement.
{"formula": "PuBi", "space_group": "Fm-3m", "property": "phonon-limited electrical resistivity", "method": {"name": "Harmonic phonons and their coupling to each spin's electrons by linear response in PBEsol, without spin–orbit coupling, and then the Boltzmann equation with the spins held in the ground state's order, whose result our own script scales to the converged plasma energies", "program": "dft", "known_error": "It leaves out magnons and disorder of the spins, and in our tests it gave 0.24 to 0.79 times the measured resistivities of seven magnets that are ordered at 300 K, and Fe's current a polarisation of 21%, against 77% measured in a film (arXiv:2412.20531), but no crystal in those tests has f electrons among its bands."}, "notes": ["The mesh of phonons stands for a supercell 13 Å wide.", "The resistivity that is given without an axis is the inverse of the conductivity's mean over directions, any mean free path is a mean too, and each plasma energy a root mean square.", "Magnons and disorder of the spins are left out. They add to the resistivity and mix the two spins' currents, the more so the nearer the ordering temperature is, which isn't calculated here. PBEsol treats the f electrons of Pu as ordinary band electrons, which is wrong where they are nearly localised. Spin–orbit coupling, which mixes the spins, is left out too, and may matter with Pu and Bi.", "A magnet's phonons are interpolated plainly, with no correction from the mesh for the Fermi surface, which can put λ a fifth or more off.", "These numbers are for spins that are held in order, which can itself make directions differ. If the real crystal orders only below 300 K, or not at all, then at 300 K its current isn't polarised, and any disordered moments may scatter more than the phonons do.", "It's in PBEsol since we don't run r²SCAN's linear response on magnets.", "The remaining notes are on the crystal's structure and ground state.", "A partly filled 5f shell has several states in r²SCAN, and a calculation can end in one that is up to 0.1 eV per atom above the lowest, with another gap and another ranking of the magnetic orders. In our tests, r²SCAN's volumes for metals with moments on plutonium ran from 6% too small to 10% too large.", "The ground state's moments on plutonium are the spins alone, without the orbital moments that spin–orbit coupling brings. The real moments on plutonium, and their order, may be quite different, and in many such metals they vanish.", "DFT can miss strong correlation in the 5f bands of plutonium, so the real states at the Fermi level may be quite different.", "r²SCAN+rVV10 can give a metal moments that are too large, or that the real one lacks, and can choose the wrong order."], "caution": "Some of these results are doubtful; see the notes after them.", "structure": {"cell": {"a": 6.451}, "sites": [["Pu", "4a", 0, 0, 0], ["Bi", "4b", 0.5, 0.5, 0.5]], "relaxed_in": "r²SCAN+rVV10", "starting_structure": "a calculated one from the Materials Project"}, "values": {"resistivity_300K_microohm_cm": 54, "resistivity_by_axis_300K_microohm_cm": {"a": 39, "c": 230}, "current_weighted_mean_free_path_300K_nm": 3.6, "size_of_the_currents_spin_polarisation_percent": 0, "carriers_by_spin": {"each": {"plasma_energy_eV": 1.1, "states_at_fermi_level_per_eV_per_atom": 2.83, "electron_phonon_coupling_lambda": 0.12, "transport_electron_phonon_coupling": 0.12}}}, "ground_state": {"method": "r²SCAN+rVV10", "program": "dft", "energy_above_hull_meV_per_atom": 0, "magnetic_order": "antiferromagnetic"}, "notes_on_the_results": {"notes": ["The values aren't for the structure given, but for the one to which it relaxes again in PBEsol without dispersion forces, where its volume is 6.6% smaller. The moments within its atoms' spheres are within 1% of the ground state's.", "The two spins conduct alike along every direction, so the current isn't polarised.", "Any mean free path isn't scaled to the converged plasma energies, and its convergence wasn't checked. With an eighth of the points on the mesh for the Fermi surface, the resistivity differs by up to 17%. For any spin that carries much of the current, the full mesh's density of states is within 3% of the converged one. The phonons' own mesh wasn't refined. The phonons were calculated directly at none of the wavevectors that would double the magnetic cell, so an instability there could be missed.", "The remaining notes are on the crystal's structure and ground state.", "In its magnetic order, a distortion strains the crystal by up to 0.3%, which is averaged out in the structure that is given.", "Spin–orbit coupling takes the ground state's density of states at the Fermi level from 0.50 to 0.00 per eV per atom. So large a change may come from a sharp peak, and is then unreliable."]}, "run_times": {"this_property": ["PBEsol single point, 2 runs (8 atoms, spin-polarised): 20 s (32 k-points) and 77 s (392 k-points) on 4 vCPUs (Intel Xeon).", "PBEsol relaxation (8 atoms, 147 k-points, spin-polarised, 7 steps): 44 s on 16 vCPUs (Intel Xeon).", "PBEsol DFPT electron–phonon coupling with its ground state and Boltzmann resistivity (8 atoms, 243 k-points, 9-point q-mesh, 4,608-point fine k- and q-mesh, spin-polarised): 70 min on 60 vCPUs (Intel Xeon).", "Together these used 70 vCPU-hours."]}}